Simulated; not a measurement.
{"formula": "BaBr2F8", "space_group": "I-4", "property": "band gap under pressure", "method": {"name": "r²SCAN, from cells of slightly less and more volume with the shape and atoms relaxed, at 0 K", "program": "dft", "known_error": "In our tests of r²SCAN on nine mostly stiff crystals without moments, the gap's dE/d ln V was on average 1.0 eV from the measured one and its dE/dP 7 meV per GPa, though a soft crystal's error per GPa can be many times that."}, "notes": ["The remaining notes are on the crystal's structure and ground state.", "The gap of a halide in r²SCAN is typically 25 to 35% too narrow, by our tests."], "caution": "Some of these results are doubtful; see the notes after them.", "values": {"gap_slope_with_pressure_meV_per_GPa": null, "gap_slope_with_log_volume_eV": null, "least_direct_gap_slope_with_log_volume_eV": 1.0, "hydrostatic_bulk_modulus_GPa": 20.2}, "structure": {"cell": {"a": 9.672, "c": 8.022}, "sites": [["Ba", "2a", 0, 0, 0], ["Ba", "2c", 0, 0.5, 0.25], ["Br", "8g", 0.1576, 0.2233, 0.6348], ["F", "8g", 0.0161, 0.8207, 0.7309], ["F", "8g", 0.0592, 0.775, 0.2519], ["F", "8g", 0.0848, 0.382, 0.5318], ["F", "8g", 0.1601, 0.2456, 0.0435]], "relaxed_in": "r²SCAN", "starting_structure": "a calculated one from the Materials Project"}, "ground_state": {"method": "r²SCAN", "program": "dft", "energy_above_hull_meV_per_atom": 0, "band_gap_eV": 3.9, "magnetic_order": "none"}, "notes_on_the_results": {"notes": ["With 2% less and more volume (steps of 0.02 in ln V), and the shape and atoms relaxed, the pressure changes by +0.42 and −0.39 GPa, which is a bulk modulus of 20.2 GPa. Each 1% of volume changes a by 0.23% and c by 0.55%.", "The r²SCAN gap changes by −21 meV when squeezed and by +4 meV when stretched. Those make no single slope, as the top of the valence bands moves to another k-point when squeezed. The squeezed side alone gives a dE/d ln V of 1.04 eV and the stretched side 0.18, and neither counts as a result.", "The least direct gap changes by −24 meV when squeezed and by +16 meV when stretched, so its dE/d ln V is 1.00 eV and its dE/dP is −49.6 meV per GPa."]}, "run_times": {"this_property": ["r²SCAN relaxation in a fixed cell, 7 runs (22 atoms, 96 k-points): from 15 s (2 steps) to 28 s (7 steps) on 16 vCPUs (AMD EPYC), summing to 2.5 min.", "r²SCAN single point with band energies, 3 runs (22 atoms, 3×3×3 k-mesh): from 14 s to 17 s (both of those: bands at 35 k-points) on 16 vCPUs (AMD EPYC), summing to 47 s.", "Together these used 52 vCPU-minutes."]}}